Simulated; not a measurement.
{"material": "amorphous Ti₀.₉Y₀.₁O₁.₉₅ on Si", "family": "amorphous insulators on silicon, germanium and other cubic channels", "design": {"channel": "Si", "host": "Ti", "guest": "Y", "share": 0.1, "nitrogen": 0}, "what": "one periodic stack of amorphous Ti₀.₉Y₀.₁O₁.₉₅ and Si(001), with two interfaces", "formula": "Ti35Y4O92Si88", "method": "A stack is periodic, with two abrupt interfaces on Si(001), and has no native oxide, interlayer, hydrogen or fixed charge. The insulator has just enough extra anions to take the electrons of the faces' cut bonds. The insulator was melted and quenched between the faces by the learned potential PET-MAD, with every mass set to 25 u, under restraints that keep the channel whole, its back bonds free of anions, the anions apart and the film unpolarised. Then r²SCAN relaxed it for up to about eight steps at one k-point, with the channel's inner planes held, and lined up the two sides by the potentials at their atoms. The insulator's edges are medians over 6 cells of the glass alone, which PET-MAD quenched and r²SCAN relaxed. They are from PBE0 with 1/ε∞ of exact exchange, in one snapshot of PET-MAD's zero-point and 300 K vibrations. The channel's edges are HSE06's at r²SCAN's lattice, with the valence edge raised as spin–orbit coupling raises r²SCAN's. The code is our DFT code, but for the channel's lattice and spin–orbit shift and the glass's ε∞, which are VASP's.", "check_against_measurements": {"summary": "This method failed its check, against internal photoemission from one group on 12 channels and photoemission from seven groups on silicon. Between channels, a change in the insulator's conduction edge over the channel's valence edge was 0.68 eV off (root mean square), where 0.5 was allowed and predicting no change gives 0.70. A change of insulator was 0.69 eV off for electrons, against 0.64, and 0.87 for holes, against 0.92. Without silica, both were about twice as far off as predicting no change. Against internal photoemission, the conduction edges of insulators other than silica lay 0.5 eV too low on silicon, on average, and 0.5 eV too high on germanium. Barriers for holes were 0.7 eV too high on average, and Al₂O₃'s and HfO₂'s on silicon 0.9 to 2.3 eV too high. Nine of the alloy channels weren't compared, SiGe among them. The channel's gap, which the barrier for electrons subtracts, is unchecked, as are the density, the permittivity and the bonds.", "properties": {}}, "caveats": ["The potential feels no long-range field, and it sets where the ions near the interface end up, and so the interface's dipole. Melting eight pairs again in r²SCAN moved their mean barriers by up to 0.7 eV, and the standard errors leave that out.", "A stack has a gap if r²SCAN gives it over 0.3 eV at its one k-point. The others are averaged in, and the mean is unsound if they are the majority.", "By our own rule, a cell is partly crystallised if its cations' strongest Bragg peak is over half a perfect crystal's. Glassy ones have 0.15 to 0.4 of it, and some lie between.", "The hybrid's gaps of these glasses can miss those of real films by about 2 eV either way. Silica's is 9.9 eV against a measured 8.9 (Afanas'ev and Stesmans, 2000)."], "against_photoemission": "This very pair wasn't compared. In the check's TiO₂ on Si, the barrier for holes is 1.13 eV above one group's measured value. This design may miss by another amount.", "this_stack": {"electron_barrier_ev": 0.054, "hole_barrier_ev": 3.489, "r2scan_gap_at_one_k_point_ev": 0.47}, "mean_of_all_stacks": {"electron_barrier_ev": 0.169, "hole_barrier_ev": 3.373, "percent_with_a_gap": 70.0}, "partly_crystallised": false, "strongest_bragg_peak_of_the_cations": 0.313, "mean_atom_of_the_channel_faces": {"bonds_to_insulator_anions": 2.0, "bonds_to_insulator_cations": 0.0, "bonds_along_the_face": 0.0, "share_with_under_four_bonds": 0.0}, "largest_force_left_ev_angstrom": 0.074, "quench_ps": 14.1, "structure_from_learned_potential": {"lattice_angstrom": [[10.88, 0.0, 0.0], [0.0, 10.88, 0.0], [0.0, 0.0, 31.092]], "sites_fractional": [["Si", 0.0174, 0.0077, 0.4355], ["Si", 0.2243, 0.2156, 0.436], ["Si", 0.0233, 0.5173, 0.4364], ["Si", 0.2382, 0.7173, 0.4391], ["Si", 0.5029, 0.0243, 0.4396], ["Si", 0.7239, 0.2157, 0.4342], ["Si", 0.5109, 0.5145, 0.4328], ["Si", 0.7231, 0.7202, 0.4394], ["Si", 0.125, 0.3699, 0.3945], ["Si", 0.3701, 0.1216, 0.3913], ["Si", 0.1315, 0.8667, 0.3954], ["Si", 0.3723, 0.6214, 0.3903], ["Si", 0.6236, 0.3687, 0.3934], ["Si", 0.872, 0.1138, 0.3928], ["Si", 0.6169, 0.8728, 0.3988], ["Si", 0.874, 0.6234, 0.3953], ["Si", 0.9959, 0.2475, 0.3506], ["Si", 0.2479, 0.9937, 0.3494], ["Si", 0.9987, 0.7494, 0.3511], ["Si", 0.2471, 0.4941, 0.3492], ["Si", 0.4965, 0.2492, 0.3493], ["Si", 0.7437, 0.9914, 0.3508], ["Si", 0.4988, 0.7521, 0.3504], ["Si", 0.7503, 0.4975, 0.3507], ["Si", 0.125, 0.125, 0.3062], ["Si", 0.375, 0.375, 0.3062], ["Si", 0.125, 0.625, 0.3062], ["Si", 0.375, 0.875, 0.3062], ["Si", 0.625, 0.125, 0.3062], ["Si", 0.875, 0.375, 0.3062], ["Si", 0.625, 0.625, 0.3062], ["Si", 0.875, 0.875, 0.3062], ["Si", 0.0, 0.0, 0.2624], ["Si", 0.25, 0.25, 0.2624], ["Si", 0.0, 0.5, 0.2624], ["Si", 0.25, 0.75, 0.2624], ["Si", 0.5, 0.0, 0.2624], ["Si", 0.75, 0.25, 0.2624], ["Si", 0.5, 0.5, 0.2624], ["Si", 0.75, 0.75, 0.2624], ["Si", 0.125, 0.375, 0.2187], ["Si", 0.375, 0.125, 0.2187], ["Si", 0.125, 0.875, 0.2187], ["Si", 0.375, 0.625, 0.2187], ["Si", 0.625, 0.375, 0.2187], ["Si", 0.875, 0.125, 0.2187], ["Si", 0.625, 0.875, 0.2187], ["Si", 0.875, 0.625, 0.2187], ["Si", 0.0, 0.25, 0.175], ["Si", 0.25, 0.0, 0.175], ["Si", 0.0, 0.75, 0.175], ["Si", 0.25, 0.5, 0.175], ["Si", 0.5, 0.25, 0.175], ["Si", 0.75, 0.0, 0.175], ["Si", 0.5, 0.75, 0.175], ["Si", 0.75, 0.5, 0.175], ["Si", 0.125, 0.125, 0.1312], ["Si", 0.375, 0.375, 0.1312], ["Si", 0.125, 0.625, 0.1312], ["Si", 0.375, 0.875, 0.1312], ["Si", 0.625, 0.125, 0.1312], ["Si", 0.875, 0.375, 0.1312], ["Si", 0.625, 0.625, 0.1312], ["Si", 0.875, 0.875, 0.1312], ["Si", 0.9992, 0.9992, 0.0863], ["Si", 0.2504, 0.2545, 0.0863], ["Si", 0.9976, 0.5013, 0.0863], ["Si", 0.2499, 0.7539, 0.0872], ["Si", 0.4927, 0.0055, 0.0864], ["Si", 0.7511, 0.2515, 0.0862], ["Si", 0.5004, 0.4968, 0.0862], ["Si", 0.7474, 0.755, 0.0867], ["Si", 0.122, 0.3749, 0.042], ["Si", 0.3793, 0.1395, 0.0401], ["Si", 0.1316, 0.8822, 0.0415], ["Si", 0.3729, 0.6261, 0.0446], ["Si", 0.6296, 0.3769, 0.0405], ["Si", 0.8746, 0.1239, 0.0422], ["Si", 0.614, 0.8773, 0.0436], ["Si", 0.8752, 0.6324, 0.0428], ["Si", 0.0147, 0.2321, 0.9972], ["Si", 0.2323, 0.0355, 0.9979], ["Si", 0.0242, 0.736, 0.9999], ["Si", 0.2276, 0.5262, 0.0011], ["Si", 0.5295, 0.2382, 0.9918], ["Si", 0.7228, 0.0178, 0.0014], ["Si", 0.5116, 0.7294, 0.9991], ["Si", 0.7306, 0.5305, 0.9986], ["O", 0.9093, 0.9849, 0.5695], ["Ti", 0.4276, 0.2127, 0.7672], ["O", 0.3155, 0.5988, 0.6904], ["O", 0.6375, 0.5387, 0.7979], ["O", 0.5112, 0.7335, 0.7352], ["O", 0.0854, 0.446, 0.8946], ["O", 0.7873, 0.6664, 0.5818], ["Ti", 0.7362, 0.9586, 0.9018], ["O", 0.1266, 0.6204, 0.4494], ["O", 0.7812, 0.1248, 0.9011], ["O", 0.3469, 0.1266, 0.5741], ["O", 0.8478, 0.8537, 0.8745], ["O", 0.8941, 0.5218, 0.6591], ["O", 0.1529, 0.9496, 0.7954], ["O", 0.2118, 0.7036, 0.7985], ["O", 0.2468, 0.8392, 0.6759], ["O", 0.4934, 0.2945, 0.946], ["Ti", 0.6224, 0.3556, 0.6648], ["O", 0.8637, 0.4759, 0.7554], ["Ti", 0.316, 0.0469, 0.8968], ["O", 0.4363, 0.4695, 0.4752], ["Ti", 0.4741, 0.6381, 0.6866], ["Ti", 0.333, 0.0125, 0.5346], ["O", 0.1109, 0.9238, 0.8778], ["O", 0.9079, 0.8128, 0.6388], ["O", 0.779, 0.2492, 0.7892], ["O", 0.7877, 0.2623, 0.4778], ["Ti", 0.2673, 0.0115, 0.6836], ["O", 0.4687, 0.1017, 0.8798], ["Ti", 0.1701, 0.5173, 0.5857], ["O", 0.3541, 0.061, 0.7286], ["O", 0.1114, 0.6429, 0.6324], ["O", 0.5133, 0.7385, 0.6415], ["O", 0.9676, 0.2636, 0.8585], ["Ti", 0.0422, 0.1562, 0.6754], ["Ti", 0.7722, 0.438, 0.8066], ["O", 0.293, 0.6373, 0.5732], ["O", 0.2009, 0.457, 0.5302], ["Ti", 0.8354, 0.9033, 0.8053], ["O", 0.317, 0.6799, 0.8814], ["O", 0.7235, 0.3382, 0.8604], ["O", 0.2339, 0.392, 0.6152], ["Ti", 0.1759, 0.6926, 0.6835], ["O", 0.4832, 0.2752, 0.6434], ["O", 0.5378, 0.6734, 0.5382], ["O", 0.4964, 0.0394, 0.7899], ["Ti", 0.8143, 0.1785, 0.8478], ["O", 0.42, 0.348, 0.5608], ["O", 0.9866, 0.7907, 0.9528], ["Ti", 0.1466, 0.3338, 0.7572], ["O", 0.4417, 0.9765, 0.6586], ["O", 0.3447, 0.9201, 0.8587], ["O", 0.4608, 0.2843, 0.8149], ["O", 0.7076, 0.8089, 0.7816], ["Ti", 0.0006, 0.8081, 0.8957], ["O", 0.615, 0.6158, 0.4463], ["Ti", 0.5206, 0.9741, 0.8431], ["O", 0.6226, 0.632, 0.9921], ["O", 0.0864, 0.479, 0.7253], ["Ti", 0.1348, 0.322, 0.8543], ["O", 0.8793, 0.5217, 0.8376], ["Ti", 0.8404, 0.9557, 0.6221], ["Y", 0.0235, 0.6, 0.7879], ["Ti", 0.0973, 0.0645, 0.8326], ["O", 0.0136, 0.7554, 0.5579], ["O", 0.6154, 0.1204, 0.4487], ["O", 0.3004, 0.3068, 0.7428], ["Ti", 0.9351, 0.421, 0.703], ["O", 0.9709, 0.4513, 0.4789], ["O", 0.9925, 0.5101, 0.5815], ["Ti", 0.2202, 0.7871, 0.8445], ["O", 0.7012, 0.0142, 0.8362], ["O", 0.2852, 0.4933, 0.9539], ["O", 0.9832, 0.3078, 0.6486], ["O", 0.6249, 0.1223, 0.9844], ["Ti", 0.5894, 0.6969, 0.7884], ["O", 0.5384, 0.568, 0.8899], ["Ti", 0.9451, 0.6771, 0.6053], ["O", 0.8935, 0.3003, 0.5615], ["Y", 0.5279, 0.9476, 0.7273], ["O", 0.1211, 0.1297, 0.9844], ["O", 0.0206, 0.2531, 0.7247], ["O", 0.1402, 0.205, 0.8015], ["O", 0.9631, 0.7952, 0.8023], ["O", 0.7348, 0.4886, 0.5197], ["O", 0.175, 0.9658, 0.533], ["Ti", 0.3817, 0.7246, 0.5379], ["O", 0.0902, 0.6834, 0.873], ["Ti", 0.4855, 0.7167, 0.894], ["O", 0.503, 0.7742, 0.8294], ["O", 0.1999, 0.1564, 0.8764], ["Ti", 0.2318, 0.5304, 0.9003], ["O", 0.7151, 0.3815, 0.6188], ["O", 0.779, 0.4976, 0.9519], ["O", 0.2032, 0.1423, 0.651], ["Ti", 0.5135, 0.889, 0.6174], ["O", 0.1046, 0.0115, 0.7091], ["O", 0.3006, 0.4059, 0.8715], ["Y", 0.5118, 0.36, 0.8805], ["O", 0.7676, 0.9414, 0.959], ["O", 0.116, 0.1167, 0.4479], ["Ti", 0.7036, 0.6456, 0.5331], ["Ti", 0.7152, 0.198, 0.7371], ["O", 0.5682, 0.5042, 0.6826], ["O", 0.4584, 0.7566, 0.9515], ["Ti", 0.0449, 0.893, 0.7509], ["Ti", 0.3383, 0.3838, 0.5125], ["O", 0.3086, 0.7477, 0.4844], ["O", 0.4106, 0.8819, 0.5655], ["O", 0.1216, 0.6267, 0.9867], ["O", 0.6698, 0.9424, 0.6143], ["O", 0.5896, 0.8785, 0.8936], ["Y", 0.8854, 0.4076, 0.9059], ["O", 0.9683, 0.9382, 0.4784], ["O", 0.0607, 0.7377, 0.7259], ["O", 0.4277, 0.0021, 0.4842], ["O", 0.9104, 0.074, 0.6548], ["O", 0.5573, 0.2566, 0.7311], ["Ti", 0.0157, 0.9078, 0.5345], ["Ti", 0.855, 0.3761, 0.5124], ["O", 0.6899, 0.0472, 0.718], ["O", 0.2896, 0.2468, 0.482], ["O", 0.8947, 0.9589, 0.7527], ["O", 0.9554, 0.2923, 0.9562], ["O", 0.1283, 0.4309, 0.8078], ["O", 0.9315, 0.0504, 0.8276], ["Ti", 0.3547, 0.2707, 0.608], ["Ti", 0.8874, 0.3927, 0.6116], ["O", 0.7643, 0.7461, 0.4891], ["O", 0.7704, 0.3069, 0.6965], ["O", 0.2965, 0.9971, 0.9521]]}, "structure_after_r2scan": {"lattice_angstrom": [[10.88, 0.0, 0.0], [0.0, 10.88, 0.0], [0.0, 0.0, 31.092]], "sites_fractional": [["Si", 0.0213, 0.0145, 0.435], ["Si", 0.2274, 0.2193, 0.4359], ["Si", 0.0262, 0.5224, 0.437], ["Si", 0.24, 0.7206, 0.4396], ["Si", 0.5068, 0.0279, 0.4396], ["Si", 0.7263, 0.2171, 0.4347], ["Si", 0.5148, 0.521, 0.4324], ["Si", 0.7268, 0.7228, 0.4381], ["Si", 0.1268, 0.3739, 0.3953], ["Si", 0.3723, 0.1238, 0.3917], ["Si", 0.1333, 0.87, 0.3961], ["Si", 0.3738, 0.6252, 0.3906], ["Si", 0.6256, 0.3709, 0.3946], ["Si", 0.8734, 0.117, 0.3927], ["Si", 0.6189, 0.8755, 0.3991], ["Si", 0.8766, 0.625, 0.395], ["Si", 0.9984, 0.2499, 0.3507], ["Si", 0.2497, 0.9956, 0.3494], ["Si", 0.0011, 0.7514, 0.351], ["Si", 0.2489, 0.4963, 0.3493], ["Si", 0.4989, 0.2513, 0.3495], ["Si", 0.7454, 0.9935, 0.3506], ["Si", 0.5007, 0.7542, 0.3502], ["Si", 0.7514, 0.4984, 0.3506], ["Si", 0.125, 0.125, 0.3062], ["Si", 0.375, 0.375, 0.3062], ["Si", 0.125, 0.625, 0.3062], ["Si", 0.375, 0.875, 0.3062], ["Si", 0.625, 0.125, 0.3062], ["Si", 0.875, 0.375, 0.3062], ["Si", 0.625, 0.625, 0.3062], ["Si", 0.875, 0.875, 0.3062], ["Si", 0.0, 0.0, 0.2624], ["Si", 0.25, 0.25, 0.2624], ["Si", 0.0, 0.5, 0.2624], ["Si", 0.25, 0.75, 0.2624], ["Si", 0.5, 0.0, 0.2624], ["Si", 0.75, 0.25, 0.2624], ["Si", 0.5, 0.5, 0.2624], ["Si", 0.75, 0.75, 0.2624], ["Si", 0.125, 0.375, 0.2187], ["Si", 0.375, 0.125, 0.2187], ["Si", 0.125, 0.875, 0.2187], ["Si", 0.375, 0.625, 0.2187], ["Si", 0.625, 0.375, 0.2187], ["Si", 0.875, 0.125, 0.2187], ["Si", 0.625, 0.875, 0.2187], ["Si", 0.875, 0.625, 0.2187], ["Si", 0.0, 0.25, 0.175], ["Si", 0.25, 0.0, 0.175], ["Si", 0.0, 0.75, 0.175], ["Si", 0.25, 0.5, 0.175], ["Si", 0.5, 0.25, 0.175], ["Si", 0.75, 0.0, 0.175], ["Si", 0.5, 0.75, 0.175], ["Si", 0.75, 0.5, 0.175], ["Si", 0.125, 0.125, 0.1312], ["Si", 0.375, 0.375, 0.1312], ["Si", 0.125, 0.625, 0.1312], ["Si", 0.375, 0.875, 0.1312], ["Si", 0.625, 0.125, 0.1312], ["Si", 0.875, 0.375, 0.1312], ["Si", 0.625, 0.625, 0.1312], ["Si", 0.875, 0.875, 0.1312], ["Si", 0.9999, 0.9986, 0.0873], ["Si", 0.2507, 0.2536, 0.0867], ["Si", 0.9982, 0.5006, 0.0871], ["Si", 0.251, 0.7524, 0.0882], ["Si", 0.4935, 0.0048, 0.0869], ["Si", 0.7513, 0.2506, 0.0866], ["Si", 0.5024, 0.4947, 0.087], ["Si", 0.7465, 0.7551, 0.0874], ["Si", 0.1196, 0.372, 0.0427], ["Si", 0.3799, 0.1383, 0.0407], ["Si", 0.1335, 0.8819, 0.0434], ["Si", 0.3734, 0.6227, 0.0463], ["Si", 0.6314, 0.3765, 0.0407], ["Si", 0.8745, 0.1211, 0.0434], ["Si", 0.6131, 0.8753, 0.0438], ["Si", 0.8751, 0.6323, 0.0446], ["Si", 0.0134, 0.2277, 0.9989], ["Si", 0.2323, 0.0338, 0.0002], ["Si", 0.0258, 0.7352, 0.0041], ["Si", 0.2261, 0.5243, 0.0042], ["Si", 0.5306, 0.2359, 0.9941], ["Si", 0.7237, 0.0161, 0.003], ["Si", 0.5108, 0.7239, 0.0012], ["Si", 0.7339, 0.5311, 0.0003], ["O", 0.9134, 0.994, 0.5703], ["Ti", 0.4188, 0.1987, 0.7733], ["O", 0.3223, 0.5933, 0.6929], ["O", 0.6272, 0.5153, 0.8011], ["O", 0.5205, 0.7326, 0.7373], ["O", 0.0875, 0.4326, 0.8964], ["O", 0.8061, 0.6737, 0.5773], ["Ti", 0.7349, 0.9413, 0.9035], ["O", 0.1294, 0.6242, 0.4519], ["O", 0.7671, 0.1071, 0.896], ["O", 0.3596, 0.1379, 0.5749], ["O", 0.8512, 0.8369, 0.8776], ["O", 0.8995, 0.5137, 0.6637], ["O", 0.1567, 0.9441, 0.797], ["O", 0.2112, 0.6876, 0.8019], ["O", 0.2587, 0.834, 0.6818], ["O", 0.4943, 0.2897, 0.9475], ["Ti", 0.6394, 0.3681, 0.6614], ["O", 0.8612, 0.4621, 0.7571], ["Ti", 0.3186, 0.0303, 0.8987], ["O", 0.4364, 0.4824, 0.4755], ["Ti", 0.4799, 0.6399, 0.6885], ["Ti", 0.3394, 0.0231, 0.5346], ["O", 0.1137, 0.9154, 0.8802], ["O", 0.9167, 0.8141, 0.6376], ["O", 0.7802, 0.2369, 0.7909], ["O", 0.7951, 0.2595, 0.4785], ["Ti", 0.2597, 0.0077, 0.6849], ["O", 0.4715, 0.0791, 0.8823], ["Ti", 0.1874, 0.5213, 0.5864], ["O", 0.3429, 0.0594, 0.73], ["O", 0.1247, 0.6534, 0.6324], ["O", 0.511, 0.746, 0.6443], ["O", 0.9713, 0.2513, 0.862], ["Ti", 0.0341, 0.1455, 0.6779], ["Ti", 0.7713, 0.4282, 0.8088], ["O", 0.3096, 0.6404, 0.5746], ["O", 0.2081, 0.4608, 0.5315], ["Ti", 0.8364, 0.879, 0.8086], ["O", 0.3214, 0.6646, 0.8816], ["O", 0.7282, 0.3325, 0.8622], ["O", 0.2524, 0.3957, 0.6164], ["Ti", 0.1838, 0.6882, 0.6853], ["O", 0.5034, 0.2827, 0.6425], ["O", 0.5486, 0.6882, 0.5394], ["O", 0.4823, 0.0257, 0.7922], ["Ti", 0.8276, 0.1752, 0.8482], ["O", 0.4407, 0.3621, 0.5579], ["O", 0.9862, 0.7933, 0.957], ["Ti", 0.1462, 0.3235, 0.76], ["O", 0.4393, 0.9841, 0.6586], ["O", 0.3465, 0.8982, 0.8618], ["O", 0.4502, 0.2676, 0.8216], ["O", 0.738, 0.7526, 0.7873], ["Ti", 0.004, 0.8012, 0.9003], ["O", 0.6182, 0.6204, 0.4488], ["Ti", 0.5207, 0.9533, 0.8438], ["O", 0.6246, 0.6311, 0.9925], ["O", 0.0862, 0.468, 0.7283], ["Ti", 0.1488, 0.3146, 0.8572], ["O", 0.8793, 0.5146, 0.8386], ["Ti", 0.8415, 0.9535, 0.6212], ["Y", 0.0221, 0.5883, 0.7885], ["Ti", 0.0975, 0.0543, 0.8349], ["O", 0.0346, 0.7673, 0.5546], ["O", 0.6172, 0.1246, 0.4512], ["O", 0.3, 0.3013, 0.7465], ["Ti", 0.937, 0.4093, 0.7054], ["O", 0.9729, 0.4594, 0.4805], ["O", 0.0089, 0.5184, 0.5852], ["Ti", 0.2186, 0.7724, 0.8475], ["O", 0.6936, 0.9695, 0.8334], ["O", 0.2829, 0.4903, 0.9564], ["O", 0.9827, 0.3005, 0.6505], ["O", 0.6279, 0.1219, 0.986], ["Ti", 0.5952, 0.6772, 0.7902], ["O", 0.5444, 0.5596, 0.894], ["Ti", 0.9632, 0.691, 0.5999], ["O", 0.9071, 0.3117, 0.5616], ["Y", 0.5149, 0.945, 0.7272], ["O", 0.1217, 0.1272, 0.9857], ["O", 0.0187, 0.2418, 0.7275], ["O", 0.1425, 0.1967, 0.8043], ["O", 0.9806, 0.7855, 0.8074], ["O", 0.7356, 0.4893, 0.5197], ["O", 0.1793, 0.9854, 0.5343], ["Ti", 0.3905, 0.731, 0.5373], ["O", 0.0961, 0.6725, 0.8809], ["Ti", 0.4869, 0.707, 0.8974], ["O", 0.5151, 0.7625, 0.8307], ["O", 0.2056, 0.1443, 0.8777], ["Ti", 0.2297, 0.5256, 0.9034], ["O", 0.7299, 0.3967, 0.6158], ["O", 0.7881, 0.5011, 0.9538], ["O", 0.1873, 0.1307, 0.6526], ["Ti", 0.5115, 0.8939, 0.6182], ["O", 0.0977, 0.0002, 0.711], ["O", 0.3003, 0.3972, 0.8747], ["Y", 0.5173, 0.3547, 0.8832], ["O", 0.7703, 0.9406, 0.9602], ["O", 0.1187, 0.1226, 0.4497], ["Ti", 0.7123, 0.6494, 0.5304], ["Ti", 0.708, 0.1893, 0.7392], ["O", 0.5809, 0.5115, 0.6844], ["O", 0.4501, 0.7459, 0.954], ["Ti", 0.0462, 0.8801, 0.7542], ["Ti", 0.3445, 0.3896, 0.5109], ["O", 0.3109, 0.7534, 0.4854], ["O", 0.4091, 0.8883, 0.5664], ["O", 0.1215, 0.6258, 0.9894], ["O", 0.6699, 0.9402, 0.6154], ["O", 0.588, 0.863, 0.8982], ["Y", 0.8863, 0.4029, 0.9081], ["O", 0.9709, 0.9489, 0.4792], ["O", 0.0666, 0.7275, 0.728], ["O", 0.4314, 0.0051, 0.4851], ["O", 0.8973, 0.067, 0.6582], ["O", 0.5514, 0.2413, 0.7402], ["Ti", 0.0221, 0.924, 0.5338], ["Ti", 0.8578, 0.3784, 0.5116], ["O", 0.6848, 0.0351, 0.7241], ["O", 0.2958, 0.2509, 0.4823], ["O", 0.891, 0.9344, 0.7557], ["O", 0.9495, 0.2828, 0.9574], ["O", 0.1284, 0.4217, 0.8104], ["O", 0.9312, 0.0362, 0.8299], ["Ti", 0.3799, 0.2859, 0.6042], ["Ti", 0.9032, 0.3988, 0.6124], ["O", 0.7747, 0.7487, 0.4876], ["O", 0.7615, 0.298, 0.6966], ["O", 0.2972, 0.9904, 0.9546]]}, "definitions": "The barrier for holes is the channel's valence edge less the insulator's, and that for electrons is the insulator's conduction edge less the channel's. By our own rule, the glass's valence edge passes over one filled level for every 20 anions, which in oxides usually puts it 0.2 to 0.7 eV under the highest, and with nitrogen can put it further. Its conduction edge passes over up to as many empty levels that are spread over fewer than ten atoms.", "run_times": ["r²SCAN and HSE06 on the channel's crystal in our DFT code (8 atoms): 26 s on 16 vCPUs (Intel Xeon).", "melt, quench and vibrations of the glass with PET-MAD, 6 runs (106 atoms): 1,101 to 1,842 s each on 4 vCPUs (AMD EPYC, Intel Xeon).", "r²SCAN relaxation of the glass in our DFT code, 6 runs (106 atoms): 194 to 820 s each on 16 vCPUs (Intel Xeon).", "levels of the glass in our DFT code, once with HSE06 and twice with dielectric-dependent PBE0, 6 runs (106 atoms): 251 to 844 s each on 16 vCPUs (AMD EPYC, Intel Xeon).", "melt and quench of the insulator on the channel with PET-MAD, 10 runs (219 atoms): 525 to 1,972 s each on 16 vCPUs (AMD EPYC, Intel Xeon).", "r²SCAN relaxation of the stack in our DFT code, 10 runs (219 atoms): 148 to 426 s each on 16 vCPUs (AMD EPYC, Intel Xeon)."]}